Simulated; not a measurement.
{"formula": "C20H14F4O4", "space_group": "P-1", "property": "refractive index and optical absorption", "method": {"name": "r²SCAN+rVV10 by independent particles, moved to HSE06's gap, without excitons, local fields, phonons or spin–orbit coupling", "program": "dft", "known_error": "In our tests on three crystals of molecules or rare-gas atoms the refractive index was 6 to 9% too high, partly because their relaxed cells are denser than the measured ones."}, "notes": ["Local fields, which are strong in a molecule or a molecular ion, would lower the index most along its bonds, and can halve the birefringence, though they hardly changed a carbonate's.", "The onsets rest on HSE06's gap, which is too narrow in such crystals, and leave out excitons, which lower a real edge and so take back much of that error, or reverse it. In our two tests, that gap lay 0.3 and 0.4 eV above the measured edge of absorption.", "The remaining notes are on the crystal's structure and ground state.", "In a crystal of molecules, the gap in r²SCAN+rVV10 was typically 35 to 45% narrower than by G₀W₀ in our tests."], "caution": "Some of these results are doubtful; see the notes after them.", "structure": {"cell": {"a": 3.679, "b": 9.643, "c": 12.06, "alpha": 72.04, "beta": 80.74, "gamma": 80.54}, "sites": [["C", "2i", -0.0053, 0.481, 0.0629], ["C", "2i", 0.0346, 0.7575, 0.2448], ["C", "2i", 0.0564, 0.1948, 0.5389], ["C", "2i", 0.1323, 0.6727, 0.4508], ["C", "2i", 0.1517, 0.1101, 0.7402], ["C", "2i", 0.1586, 0.3557, 0.1326], ["C", "2i", 0.1734, 0.6535, 0.3401], ["C", "2i", 0.1988, 0.0848, 0.6311], ["C", "2i", 0.2878, 0.9984, 0.8468], ["C", "2i", 0.3716, 0.2338, 0.0928], ["H", "2i", 0.0778, 0.7375, 0.1598], ["H", "2i", 0.0558, 0.9613, 0.913], ["H", "2i", 0.1598, 0.4397, 0.8948], ["H", "2i", 0.1333, 0.3399, 0.2263], ["H", "2i", 0.2442, 0.5906, 0.5247], ["H", "2i", 0.3423, 0.9831, 0.6176], ["H", "2i", 0.4599, 0.0464, 0.8876], ["O", "2i", 0.4266, 0.2237, 0.9931], ["O", "2i", 0.4966, 0.8735, 0.816], ["F", "2i", 0.1013, 0.1719, 0.4323], ["F", "2i", 0.3594, 0.526, 0.325]], "relaxed_in": "r²SCAN+rVV10", "starting_structure": "a measured one from the Crystallography Open Database"}, "values": {"refractive_index_at_long_wavelengths": 1.77, "electronic_permittivity": 3.14, "refractive_index_at_589_nm": 1.84, "refractive_index_at_589_nm_by_polarisation": {"at 26° from a": 1.51, "at 24° from c": 1.83, "at 52° from b": 2.14}, "birefringence_at_long_wavelengths": 0.514, "birefringence_at_589_nm": 0.63, "abbe_number": 13, "onset_of_direct_absorption_at_1_per_μm_eV": 3.09, "onset_above_band_gap_eV": 0.08, "onset_of_direct_absorption_at_10_per_μm_eV": 3.47, "direct_absorption_at_589_nm_per_μm": 0, "efficiency_of_an_ideal_solar_cell_0.5_μm_thick_by_direct_absorption_percent": 3.1}, "ground_state": {"method": "r²SCAN+rVV10", "program": "dft", "energy_above_hull_meV_per_atom": 296, "magnetic_order": "none"}, "notes_on_the_results": {"notes": ["Every transition is moved up by 0.83 eV, which makes the least direct gap 3.03 eV, as in HSE06. That is also its band gap, to within 0.02 eV.", "The transition across r²SCAN+rVV10's least direct gap, at Γ, is weak: its Kane energy 2|p|²/m is 0.01 eV, as a mean over polarisations. The first transition at that point whose mean Kane energy is 1 eV or more lies 0.46 eV higher.", "Some polarisation reaches 1 per μm at 3.03 eV, but from 4.69 to 4.85 eV none does, and only at 5.48 eV do they all. The first polarisation lies at 44° from a and the last at 29° from a, 70° apart. In between, the strongest absorption falls back to 0.00 per μm, at 4.78 eV.", "Up to 10 eV, the mean ε₂, smoothed by 0.1 eV, has 5 peaks, of which the lowest in energy and the most prominent are 2.5 at 3.6 eV, 1.7 at 4.3 eV, 5.3 at 6.0 eV and 1.5 at 8.2 eV.", "Sunlight (AM1.5G) offers 1.8 mA/cm² above the band gap of 3.01 eV, of which a film 500 nm thick on a mirror, with no reflection at its front, absorbs 1.3. With only the radiative loss of a perfect absorber with that gap, a film's efficiency would be 3.1%.", "A weaker band lies below the main absorption, and the onset at 1 per μm may be either's.", "The remaining notes are on the crystal's structure and ground state.", "Its volume ends 6% smaller than in the measured structure from which it began. The calculation leaves out thermal and zero-point expansion."]}, "run_times": {"this_property": ["HSE06 single point with band energies (42 atoms, 30 k-points, bands at 6 k-points): 24 s on 32 vCPUs (Intel Xeon).", "r²SCAN+rVV10 single point with independent-particle optics (42 atoms, 48 k-points, 172 bands, k·p interpolation between the k-points): 43 s on 16 vCPUs (Intel Xeon).", "r²SCAN+rVV10 single point with independent-particle optics (42 atoms, 48 k-points, 1 k-point for the optics, 54 empty bands): 44 s on 16 vCPUs (Intel Xeon).", "Together these used 36 vCPU-minutes."]}}